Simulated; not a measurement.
{"formula": "ZnHfTeO6", "space_group": "P-31c", "property": "Bader charges", "method": {"name": "r²SCAN, with Bader's analysis of the density", "program": "our DFT code", "known_error": "In our tests on over 100 crystals, our DFT code's and VASP's mean charges of an element differed by 0.01 e in the median, and by about 0.3 e at most, in perchlorates, where our DFT code's match a calculation with all the electrons."}, "notes": ["A Bader charge is not an oxidation state: in a salt it's usually smaller, and in an alloy it also counts how the atoms share the space.", "Our own script averages the atoms' charges, and gives any maximum of the density on a bond between two like atoms of a non-metal or metalloid to those atoms.", "The values leave out spin–orbit coupling.", "The remaining notes are on the crystal's structure and ground state.", "The gap in r²SCAN is typically 20 to 30% too narrow, by our tests."], "values": {"mean_charges_e": {"Zn": 1.46, "Hf": 2.72, "Te": 3.41, "O": -1.27}, "mean_basin_volumes_Å3": {"Zn": 9.7, "Hf": 10.0, "Te": 8.4, "O": 13.1}}, "structure": {"cell": {"a": 5.261, "c": 8.89}, "sites": [["Zn", "2b", 0, 0, 0], ["Hf", "2c", "1/3", "2/3", 0.25], ["Te", "2d", "2/3", "1/3", 0.25], ["O", "12i", 0.0223, 0.362, 0.6315]], "relaxed_in": "r²SCAN", "starting_structure": "a calculated one from the Alexandria database"}, "ground_state": {"method": "r²SCAN", "program": "our DFT code", "energy_above_hull_meV_per_atom": 149, "magnetic_order": "none"}, "notes_on_the_results": {"notes": ["The remaining notes are on the crystal's structure and ground state.", "The crystal lies 149 meV per atom above another structure of this formula, one from our own calculations in space group P321."]}, "run_times": {"this_property": ["Our DFT code, r²SCAN single point with Bader charges (18 atoms, 245 k-points): 21 s on 4 vCPUs (AMD EPYC)."]}}